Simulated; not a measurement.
{"formula": "Fr3ZnH5", "space_group": "I4/mcm", "property": "electric field gradients and quadrupole couplings", "method": {"name": "r²SCAN", "program": "dft", "known_error": "In our tests on 74 crystals, 83 quadrupole couplings of various elements lay typically 10% from the measured ones, and within 25% four times in five, though small ones can be far off."}, "notes": ["The gradients are for atoms at rest. Vzz is the tensor's principal value of largest size. A coupling is the size of eQVzz/h, for the isotope's tabulated quadrupole moment Q (Stone, IAEA, INDC(NDS)-0833, 2021). A site's number counts its element's sites in the structure's order.", "We haven't compared a gradient at Fr1 and Fr2 with measurement, so the known error doesn't cover it.", "Our tests had no ²H.", "The values leave out spin–orbit coupling.", "The remaining notes are on the crystal's structure and ground state.", "Nearly all the compounds of Fr from which the hull is built are copies of like elements' compounds, so a missing competing phase is likelier than usual.", "The gap in r²SCAN is typically 20 to 30% too narrow, by our tests."], "structure": {"cell": {"a": 8.425, "c": 12.433}, "sites": [["Fr", "4a", 0, 0, 0.25], ["Fr", "8h", 0.1788, 0.6788, 0], ["Zn", "4b", 0, 0.5, 0.25], ["H", "4c", 0, 0, 0], ["H", "16l", 0.1129, 0.6129, 0.3281]], "relaxed_in": "r²SCAN", "starting_structure": "a guess, made by putting other elements into another crystal's structure, with its cell estimated from like compounds, by learned potentials and a fit to DFT's volumes"}, "values": {"sites": {"Fr1": {"Vzz_1e21_V_per_m2": -9.72, "asymmetry": 0.0}, "Fr2": {"Vzz_1e21_V_per_m2": -10.2, "asymmetry": 0.38}, "Zn": {"Vzz_1e21_V_per_m2": -0.54, "asymmetry": 0.0, "Vzz_axis": "along c", "isotope": "67Zn", "quadrupole_coupling_size_MHz": 1.59, "highest_NQR_line_MHz": 0.478}, "H1": {"Vzz_1e21_V_per_m2": 0.0}, "H2": {"Vzz_1e21_V_per_m2": 0.69, "asymmetry": 0.01, "isotope": "2H", "quadrupole_coupling_size_MHz": 0.047, "highest_NQR_line_MHz": 0.036}}}, "ground_state": {"method": "r²SCAN", "program": "dft", "energy_above_hull_meV_per_atom": 0, "magnetic_order": "none"}, "notes_on_the_results": {"notes": ["At H1, Vzz is under 0.005 in size, and is counted as zero."]}, "run_times": {"this_property": ["r²SCAN single point with electric field gradients (18 atoms, 5×5×5 k-mesh): 35 s on 4 vCPUs (Intel Xeon)."]}}